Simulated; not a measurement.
{"formula": "Li2Mn3GeO8", "space_group": "C2/m", "property": "refractive index and optical absorption", "method": {"name": "r²SCAN+U by independent particles, moved to HSE06's gap, without excitons, local fields, phonons or spin–orbit coupling", "program": "dft", "known_error": "We have no test on magnets, and in our tests on 54 other crystals with direct gaps over 1.2 eV, it missed the refractive index measured below the gap by 3% on average."}, "notes": ["In a magnet one shift for all transitions is crude, and those within an ion's own shell, which colour many such crystals, are missing. Its magnetic order, with its orbitals, has less symmetry than the given structure, and so adds to any difference between polarisations. Domains, or warmth, would average that part out.", "The onsets share the error of HSE06's gap. In our tests on 44 magnetic insulators of 3d metals, HSE06 missed the measured gap, mostly an edge of absorption, by 0.7 eV on average, and was usually too wide.", "Coordinates of k are in the reciprocal axes of the conventional cell.", "The remaining notes are on the crystal's structure and ground state.", "In our tests on oxides, the gap in r²SCAN with a U missed measured ones by 0.5 eV on average, and was about as often too wide as too narrow.", "r²SCAN+U can choose the wrong magnetic order, or give one to a crystal that really has none."], "caution": "The crystal's structure or ground state is in some doubt; see the notes after the results.", "structure": {"cell": {"a": 10.373, "b": 5.732, "c": 5.674, "beta": 122.9}, "sites": [["Li", "4i", 0.3637, 0, 0.615], ["Mn", "2a", 0, 0, 0], ["Mn", "4e", 0.25, 0.25, 0], ["Ge", "2c", 0, 0, 0.5], ["O", "4i", 0.222, 0, 0.1987], ["O", "4i", 0.223, 0, 0.7458], ["O", "8j", 0.0021, 0.2205, 0.2544]], "relaxed_in": "r²SCAN+U (U = 1.7 eV on Mn)", "starting_structure": "a guess, made by putting other elements into another crystal's structure, and relaxing or resizing it with learned potentials"}, "values": {"refractive_index_at_long_wavelengths": 2.13, "electronic_permittivity": 4.52, "refractive_index_at_589_nm": 2.26, "refractive_index_at_589_nm_by_polarisation": {"at 44° from a": 2.17, "at 36° from b": 2.26, "at 37° from c": 2.34}, "birefringence_at_long_wavelengths": 0.169, "birefringence_at_589_nm": 0.172, "abbe_number": null, "onset_of_direct_absorption_at_1_per_μm_eV": 2.53, "onset_above_band_gap_eV": 0.41, "onset_of_direct_absorption_at_10_per_μm_eV": 3.02, "direct_absorption_at_589_nm_per_μm": 0, "efficiency_of_an_ideal_solar_cell_0.5_μm_thick_by_direct_absorption_percent": 9.9}, "ground_state": {"method": "r²SCAN+U", "program": "dft", "energy_above_hull_meV_per_atom": 3, "magnetic_order": "ferrimagnetic", "kind_of_order_is_decided_in_this_method": false}, "notes_on_the_results": {"notes": ["Every transition is moved up by 1.21 eV, which makes the least direct gap 2.45 eV, as in HSE06. The band gap in HSE06 is 2.13 eV, and without phonons nothing is absorbed between the two.", "The transition across r²SCAN+U's least direct gap, at the zone-boundary point k = (0.5, 0.5, −0.5), is weak: its Kane energy 2|p|²/m is 0.03 eV, as a mean over polarisations. The first transition at that point whose mean Kane energy is 1 eV or more lies 2.67 eV higher.", "Some polarisation reaches 1 per μm at 2.50 eV, and at 2.60 eV all of them do, a spread of 0.10 eV. The first polarisation lies at 39° from a and the last at 44° from b, 67° apart.", "Up to 9 eV, the mean ε₂, smoothed by 0.1 eV, has peaks of 1.4 at 3.0 eV, 4.8 at 5.2 eV and 5.6 at 7.7 eV.", "The mean index rises by 0.2726 from 656 to 486 nm, for an Abbe number of 4.6, which doesn't count, since the crystal absorbs at or near those wavelengths.", "Sunlight (AM1.5G) offers 12.0 mA/cm² above the band gap of 2.13 eV, of which a film 500 nm thick on a mirror, with no reflection at its front, absorbs 6.0 by direct transitions. With only the radiative loss of a perfect absorber with that gap, a film's efficiency would be 9.9%. With so indirect a gap a real film also absorbs with a phonon's help, as silicon does, and could be far more efficient.", "The remaining notes are on the crystal's structure and ground state.", "The magnetic order is undecided, since the lowest states are too close to rank with confidence.", "The gap depends on the order: in r²SCAN+U and on the same k-points, another state, with opposed spins and no net moment, has a gap that is 0.35 eV wider.", "In its magnetic order, a distortion strains the crystal by up to 0.4%, which is averaged out in the structure that is given."]}, "run_times": {"this_property": ["HSE06 single point with band energies (14 atoms, 48 k-points, bands at 6 k-points, spin-polarised): 28 s on 16 vCPUs (Intel Xeon).", "r²SCAN+U single point with independent-particle optics (14 atoms, 320 k-points, 160-point k-mesh for the optics, 108 bands, k·p interpolation between the k-points, spin-polarised): 1.8 min on 16 vCPUs (Intel Xeon).", "r²SCAN+U single point with independent-particle optics (14 atoms, 320 k-points, 1 k-point for the optics, 33 empty bands, spin-polarised): 76 s on 16 vCPUs (Intel Xeon).", "Together these used 56 vCPU-minutes."]}}